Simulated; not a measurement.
{"formula": "Ba2NiPtO6", "space_group": "P-3m1", "property": "electronic permittivity and Born charges", "method": {"name": "HSE06 perturbation theory, with the ions held, on the structure from r²SCAN+U (U = 2.4 eV on Ni)", "program": "dft", "known_error": "In our tests of HSE06 on 19 crystals without moments, the electronic permittivity was typically 2% from the measured one, and at worst 35% too low."}, "notes": ["The indices and the reflectance, at normal incidence, hold well below the gap and above the vibrations, and the polarisability is by Clausius and Mossotti's relation. A single permittivity is a mean over directions, and the single index and the reflectance follow from the mean electronic permittivity. The principal indices are listed lowest first, and the birefringence is their spread.", "Tensors have x along a and y in the plane of a and b, and a Born tensor is that of the atom at its site's listed position, with a row for each direction of the field.", "The structure's stability wasn't tested in HSE06.", "The values leave out spin–orbit coupling.", "The remaining notes are on the crystal's structure and ground state.", "In a compound of low-spin Fe, Co or Ni without moments, the gap in r²SCAN+U can be too wide as well as too narrow.", "With spin–orbit coupling a gap in r²SCAN+U is usually too narrow, so it needn't be nearer the real one than the gap without."], "caution": "Some of these results are doubtful; see the notes after them.", "values": {"electronic_permittivity": 4.86, "refractive_index": 2.2, "principal_refractive_indices": [1.985, 1.985, 2.587], "birefringence": 0.602, "reflectance_below_the_gap": 0.141, "electronic_polarisability_Å3_per_formula_unit": 19.2, "electronic_permittivity_tensor": [[3.94, 0, 0], [0, 3.94, 0], [0, 0, 6.69]], "born_charges_e": [{"site": "Ba", "mean": 2.99, "tensor": [[3.24, 0, 0], [0, 3.24, 0], [0, 0, 2.48]]}, {"site": "Ni", "mean": 2.37, "tensor": [[1.47, 0, 0], [0, 1.47, 0], [0, 0, 4.18]]}, {"site": "Pt", "mean": 3.05, "tensor": [[1.42, 0, 0], [0, 1.42, 0], [0, 0, 6.31]]}, {"site": "O", "mean": -1.9, "tensor": [[-1.78, 0.38, -0.06], [0.38, -1.34, 0.03], [-0.2, 0.11, -2.57]]}]}, "structure": {"cell": {"a": 5.672, "c": 5.134}, "sites": [["Ba", "2d", "1/3", "2/3", 0.2148], ["Ni", "1a", 0, 0, 0], ["Pt", "1b", 0, 0, 0.5], ["O", "6i", 0.1495, 0.8505, 0.7703]], "relaxed_in": "r²SCAN+U (U = 2.4 eV on Ni)", "starting_structure": "a calculated one from the Alexandria database"}, "ground_state": {"method": "r²SCAN+U", "program": "dft", "energy_above_hull_meV_per_atom": 14, "magnetic_order": "none"}, "notes_on_the_results": {"notes": ["Where the gap without exact exchange is narrow or closed, as it is here, HSE06's electronic permittivity can be far off."]}, "run_times": {"this_property": ["HSE06 single point (10 atoms, 80 k-points): 19 s on 16 vCPUs (Intel Xeon).", "HSE06 DFPT permittivity and Born charges with their ground state (10 atoms, 80 k-points, further k-points of its own for the field's response): 27 s on 16 vCPUs (AMD EPYC).", "Together these used 12 vCPU-minutes."]}}